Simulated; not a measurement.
{"series": "the reactions of one O vacancy (at O131, a vacancy of O) in a stack of monoclinic HfO₂(001) on amorphous SiO₂, by the reagent", "what_changes": "the reagent", "about": "These values are gathered from the members' own records, and the series may have further members that aren't given here. A pair of members is compared in the methods that have both. The methods disagree on it if two put it in opposite orders, each by more than any stated margin, and it's otherwise too close to tell if one is within that margin. Signs are counted likewise. A percentage is null where the mean size is within the margin. Agreement between methods doesn't show that they're right.", "quantities": [{"quantity": "the barrier from the start, in eV", "methods_and_checks": ["Plane-wave PAW DFT, with waves that fade out about a cutoff of 510 eV and end at 561, the one k-point (¼, ¼, ¼) and 0.01 eV of Gaussian smearing. A learned potential proposed each route, and r²SCAN and HSE06 each relaxed its ends and its elastic band, unless a member's note says otherwise. The other hybrids are single points on HSE06's path, and the other functionals on r²SCAN's. Each member has its own lowest route, so the partner atoms can differ, as well as what the series changes. A route has a start and an end. Each is this route's own local minimum, with the reactants or the products side by side, and their lowest form can lie well under it. Against 10 measured activation energies of H₂'s reaction with dangling bonds and of the H's loss, with zero-point terms, HSE06 was 0.35 eV off on average (16% of their size). That missed our marks, but beat predicting no change between like cases. The others' mean misses were: HISS 0.36 eV (17%), r²SCAN 0.39 eV (18%). At the Si and Ge of a channel, its barriers counted from H₂ in the gas were on average 0.33 eV too low (21%), and its energies to free an H atom 0.48 eV too high (18%). Some of the measured barriers count from H₂ dissolved in the oxide, which could move that first error by 0.1 eV (6%) either way. Those are all in Si, SiGe, SiC or SiO₂, and no other material's, passivant's or step's energy was checked."], "members": [{"member": "H that leaves", "note": "The step is H in the O vacancy → the vacancy + H on a nearby anion, in a cell of charge +1. The two paths differ in whether Hf4–O137 changes, so some of the functionals' spread may come from that.", "HSE06": 2.37, "HISS": 2.55, "r²SCAN": 2.38}, {"member": "a proton that strips its H", "note": "The step is H in the O vacancy + H on a nearby anion → the vacancy + H₂, in a cell of charge +2.", "HSE06": 1.24, "HISS": 1.4, "r²SCAN": 1.13}], "agreement": {"margin": 0.05, "all methods": {"on_each_member's_sign": {"agree": 2, "disagree": 0}, "on_each_pair's_order": {"agree": 1, "disagree": 0}}, "HISS against HSE06": {"on_each_member's_sign": {"agree": 2, "disagree": 0}, "on_each_pair's_order": {"agree": 1, "disagree": 0}, "mean_difference": 0.17, "mean_absolute_difference_as_percent_of_the_mean_size": 9.4, "mean_absolute_difference_in_changes_between_members_as_percent_of_their_mean_size": 1.8}, "r²SCAN against HSE06": {"on_each_member's_sign": {"agree": 2, "disagree": 0}, "on_each_pair's_order": {"agree": 1, "disagree": 0}, "mean_difference": -0.05, "mean_absolute_difference_as_percent_of_the_mean_size": 3.3, "mean_absolute_difference_in_changes_between_members_as_percent_of_their_mean_size": 10.6}}}, {"quantity": "the reverse barrier, in eV", "methods_and_checks": ["Plane-wave PAW DFT, with waves that fade out about a cutoff of 510 eV and end at 561, the one k-point (¼, ¼, ¼) and 0.01 eV of Gaussian smearing. A learned potential proposed each route, and r²SCAN and HSE06 each relaxed its ends and its elastic band, unless a member's note says otherwise. The other hybrids are single points on HSE06's path, and the other functionals on r²SCAN's. Each member has its own lowest route, so the partner atoms can differ, as well as what the series changes. A route has a start and an end. Each is this route's own local minimum, with the reactants or the products side by side, and their lowest form can lie well under it. Against 10 measured activation energies of H₂'s reaction with dangling bonds and of the H's loss, with zero-point terms, HSE06 was 0.35 eV off on average (16% of their size). That missed our marks, but beat predicting no change between like cases. The others' mean misses were: HISS 0.36 eV (17%), r²SCAN 0.39 eV (18%). At the Si and Ge of a channel, its barriers counted from H₂ in the gas were on average 0.33 eV too low (21%), and its energies to free an H atom 0.48 eV too high (18%). Some of the measured barriers count from H₂ dissolved in the oxide, which could move that first error by 0.1 eV (6%) either way. Those are all in Si, SiGe, SiC or SiO₂, and no other material's, passivant's or step's energy was checked."], "members": [{"member": "H that leaves", "note": "The step is H in the O vacancy → the vacancy + H on a nearby anion, in a cell of charge +1. The two paths differ in whether Hf4–O137 changes, so some of the functionals' spread may come from that.", "HSE06": 0.39, "HISS": 0.54, "r²SCAN": 0.3}, {"member": "a proton that strips its H", "note": "The step is H in the O vacancy + H on a nearby anion → the vacancy + H₂, in a cell of charge +2.", "HSE06": 0.06, "HISS": 0.09, "r²SCAN": 0.05}], "agreement": {"margin": 0.05, "all methods": {"on_each_member's_sign": {"agree": 1, "disagree": 0, "too_close_to_tell": 1}, "on_each_pair's_order": {"agree": 1, "disagree": 0}}, "HISS against HSE06": {"on_each_member's_sign": {"agree": 2, "disagree": 0}, "on_each_pair's_order": {"agree": 1, "disagree": 0}, "mean_difference": 0.09, "mean_absolute_difference_as_percent_of_the_mean_size": 40.0, "mean_absolute_difference_in_changes_between_members_as_percent_of_their_mean_size": 36.4}, "r²SCAN against HSE06": {"on_each_member's_sign": {"agree": 1, "disagree": 0, "too_close_to_tell": 1}, "on_each_pair's_order": {"agree": 1, "disagree": 0}, "mean_difference": -0.05, "mean_absolute_difference_as_percent_of_the_mean_size": 22.2, "mean_absolute_difference_in_changes_between_members_as_percent_of_their_mean_size": 24.2}}}, {"quantity": "the reaction energy, in eV", "methods_and_checks": ["Plane-wave PAW DFT, with waves that fade out about a cutoff of 510 eV and end at 561, the one k-point (¼, ¼, ¼) and 0.01 eV of Gaussian smearing. A learned potential proposed each route, and r²SCAN and HSE06 each relaxed its ends and its elastic band, unless a member's note says otherwise. The other hybrids are single points on HSE06's path, and the other functionals on r²SCAN's. Each member has its own lowest route, so the partner atoms can differ, as well as what the series changes. A route has a start and an end. Each is this route's own local minimum, with the reactants or the products side by side, and their lowest form can lie well under it. Against 10 measured activation energies of H₂'s reaction with dangling bonds and of the H's loss, with zero-point terms, HSE06 was 0.35 eV off on average (16% of their size). That missed our marks, but beat predicting no change between like cases. The others' mean misses were: HISS 0.36 eV (17%), r²SCAN 0.39 eV (18%). At the Si and Ge of a channel, its barriers counted from H₂ in the gas were on average 0.33 eV too low (21%), and its energies to free an H atom 0.48 eV too high (18%). Some of the measured barriers count from H₂ dissolved in the oxide, which could move that first error by 0.1 eV (6%) either way. Those are all in Si, SiGe, SiC or SiO₂, and no other material's, passivant's or step's energy was checked."], "members": [{"member": "H that leaves", "note": "The step is H in the O vacancy → the vacancy + H on a nearby anion, in a cell of charge +1. The two paths differ in whether Hf4–O137 changes, so some of the functionals' spread may come from that.", "HSE06": 1.97, "HISS": 2.01, "r²SCAN": 2.08}, {"member": "a proton that strips its H", "note": "The step is H in the O vacancy + H on a nearby anion → the vacancy + H₂, in a cell of charge +2.", "HSE06": 1.18, "HISS": 1.31, "r²SCAN": 1.08}], "agreement": {"margin": 0.05, "all methods": {"on_each_member's_sign": {"agree": 2, "disagree": 0}, "on_each_pair's_order": {"agree": 1, "disagree": 0}}, "HISS against HSE06": {"on_each_member's_sign": {"agree": 2, "disagree": 0}, "on_each_pair's_order": {"agree": 1, "disagree": 0}, "mean_difference": 0.085, "mean_absolute_difference_as_percent_of_the_mean_size": 5.4, "mean_absolute_difference_in_changes_between_members_as_percent_of_their_mean_size": 11.4}, "r²SCAN against HSE06": {"on_each_member's_sign": {"agree": 2, "disagree": 0}, "on_each_pair's_order": {"agree": 1, "disagree": 0}, "mean_difference": 0.005, "mean_absolute_difference_as_percent_of_the_mean_size": 6.7, "mean_absolute_difference_in_changes_between_members_as_percent_of_their_mean_size": 26.6}}}]}